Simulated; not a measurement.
{"formula": "TaVNi14", "space_group": "P4/mmm", "property": "electric field gradients and quadrupole couplings", "method": {"name": "r²SCAN", "program": "dft", "known_error": "In our tests on 74 crystals, none a known magnet or with a U, 83 quadrupole couplings lay typically 10% from the measured ones, but small ones can be far off, and in four salts with nearly degenerate d orbitals Fe's Mössbauer splittings were mostly 1.6 to 3 times too large."}, "notes": ["Spin–orbit coupling is left out, which can move the gradients at and beside Ta. In our tests it moved some heavy elements' by next to nothing, and Bi's in Bi₂Se₃ by over half.", "The gradients are those of the magnetic state, whose order, uneven filling of the orbitals or slight distortion can give a site a gradient or an asymmetry that the structure's symmetry forbids.", "The remaining notes are on the crystal's structure and ground state.", "r²SCAN can give a metal moments that are too large, or that the real one lacks, and can choose the wrong order."], "caution": "Some of these results are doubtful; see the notes after them.", "values": {"sites": null}, "structure": {"cell": {"a": 5.013, "c": 7.009}, "sites": [["Ta", "1a", 0, 0, 0], ["V", "1c", 0.5, 0.5, 0], ["Ni", "1b", 0, 0, 0.5], ["Ni", "1d", 0.5, 0.5, 0.5], ["Ni", "2e", 0, 0.5, 0.5], ["Ni", "2f", 0, 0.5, 0], ["Ni", "8r", 0.2536, 0.2536, 0.2542]], "relaxed_in": "r²SCAN", "starting_structure": "a calculated one from the Alexandria database"}, "ground_state": {"method": "r²SCAN", "program": "dft", "energy_above_hull_meV_per_atom": 31, "magnetic_order": "ferrimagnetic"}, "notes_on_the_results": {"notes": ["The gradients are for atoms at rest. Vzz is the tensor's principal value of largest size, in 10²¹ V/m², and η its asymmetry. C_Q is the size of eQVzz/h, for ⁵¹V, which has spin 7/2 and Q = −52 mb (Stone, IAEA, INDC(NDS)-0833, 2021). A site's number counts its element's sites in the structure's order. None is given as a value, since a gradient at V didn't settle.", "The gradient at V didn't settle, since its Vzz of about +0.07 changes by 0.12 on a coarser mesh of k-points.", "Vzz at other sites: Ta −0.85 (with η = 0.91, so of unsure sign), Ni1 −2.25, Ni2 +2.32 (with η = 0.86, so of unsure sign), Ni3 −2.44 to +1.51, Ni4 −4.15, Ni5 +0.90. Vzz at Ta, Ni1, Ni2, Ni3 and Ni5 is unsure, since it changes much with the k-points.", "At another element's site that isn't called unsure, a coarser mesh of k-points may change the gradient by up to a quarter, or by 0.04 × 10²¹ V/m² where it is small."]}, "run_times": {"this_property": ["r²SCAN single point with electric field gradients, with its SCF unconverged (16 atoms, 1,120 k-points, spin-polarised): 11 min on 16 vCPUs (Intel Xeon).", "r²SCAN single point with electric field gradients, 2 runs (16 atoms, spin-polarised): 2.6 min (490 k-points) and 24 min (1,120 k-points) on 32 vCPUs (Intel Xeon).", "Together these used 17 vCPU-hours."]}}